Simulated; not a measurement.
{"formula": "Ba2SrWO6", "space_group": "R-3", "property": "lattice thermal conductivity", "of": {"temperature_K": 300}, "method": {"name": "the phonons' Boltzmann equation by relaxation times, with three-phonon and isotope scattering, and wave-like tunnelling between branches, on forces from r²SCAN", "program": "The DFT code and phono3py 4.13, with our own scripts for the force constants", "known_error": "In our tests near 300 K, some in PBEsol, crystals that were too anharmonic for this method or had imaginary modes came out at 0.3 to 4 times the measured value."}, "notes": ["The crystal is taken as perfectly ordered, and any mixing of its elements on one kind of site, as in a solid solution, would usually lower the conductivity, and greatly if their masses differ widely.", "Wavevectors q are in the reciprocal axes of the conventional cell.", "The values leave out spin–orbit coupling.", "The remaining notes are on the crystal's structure and ground state.", "In a wide-gap oxide of Ti, V, Nb, Ta, Mo or W, the gap in r²SCAN is typically 0 to 15% below the measured edge of absorption, by our tests."], "caution": "Some of these results are doubtful; see the notes after them.", "structure": {"cell": {"a": 6.125, "c": 14.634}, "sites": [["Ba", "6c", 0, 0, 0.2525], ["Sr", "3a", 0, 0, 0], ["W", "3b", 0, 0, 0.5], ["O", "18f", 0.0444, 0.4612, 0.2426]], "relaxed_in": "r²SCAN", "starting_structure": "a calculated one from the Materials Project"}, "values": {"conductivity_W_per_m_K": null}, "ground_state": {"method": "r²SCAN", "program": "dft", "energy_above_hull_meV_per_atom": 0, "magnetic_order": "none"}, "notes_on_the_results": {"notes": ["The conductivity isn't settled, since the fitted force constants give imaginary phonons, among them a long sound wave of 9i cm⁻¹ at q = (1/9, 0, 0) (in the Brillouin zone of R-3), with 41% of its kinetic energy on Ba, 28% on O, 20% on W and 11% on Sr, which may be the fit's error or a real instability.", "With the imaginary modes simply left out, phono3py gives 0.74 W/(m K) at 300 K, as a mean over directions, with principal values from 0.69 to 0.76. That is by relaxation times and tunnelling, and without four-phonon scattering. It may be far off, and counts as no value. In our test in DFT, five real crystals with modes of up to 110i cm⁻¹ came out at 0.3 to 1.9 times their measured conductivities.", "Its harmonic spectrum, by frozen waves, leaves it unsettled whether any mode is imaginary. The lowest came out at 7i cm⁻¹ at q = (0, 1/8, 1/4)."]}, "run_times": {"this_property": ["Drawing of randomly displaced supercells: 2 s on 4 vCPUs (AMD EPYC).", "r²SCAN single point, 124 runs: from 9 s (30 atoms, 4 k-points) to 28 s (40 atoms, 2×2×2 k-mesh) on 4 vCPUs (AMD EPYC), summing to 33 min.", "r²SCAN single point, 22 runs (50 atoms): from 7 s to 14 s (both of those: 2×2×2 k-mesh) on 16 vCPUs (AMD EPYC), summing to 3.7 min.", "r²SCAN DFPT permittivity and Born charges with their ground state (10 atoms, 4×4×4 k-mesh, further k-points of its own for the field's response): 8 s on 16 vCPUs (AMD EPYC).", "phono3py, harmonic phonons, after a fit of force constants to given forces (10 atoms, 1,215 q-points): 43 s on 16 vCPUs (AMD EPYC).", "phono3py, phonon Boltzmann transport by relaxation times with three-phonon scattering, after a fit of force constants to given forces (10 atoms, 1,215 q-points): 5.7 min on 16 vCPUs (AMD EPYC).", "Together these used 5.0 vCPU-hours."]}}